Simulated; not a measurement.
{"formula": "Cr3Rh4Ge", "space_group": "I4/mmm", "property": "altermagnetism and spin splitting", "method": {"name": "r²SCAN", "program": "dft", "known_error": "Its classing of a given order agreed with a second analysis for all 137 antiferromagnets in our tests, so it is as sure as the calculated order and structure."}, "notes": ["The remaining notes are on the crystal's structure and ground state.", "r²SCAN puts the magnetic metals Cr, Fe and Co too low in energy beside many of their compounds, so one that has been made can seem unstable, most of all where that element is among its competing phases.", "r²SCAN can give a metal moments that are too large, or that the real one lacks, and can choose the wrong order.", "r²SCAN's large moments on Cr made several metals' volumes over 5% too large in our tests."], "structure": {"cell": {"a": 3.917, "c": 14.227}, "sites": [["Cr", "2a", 0, 0, 0], ["Cr", "4e", 0, 0, 0.2512], ["Rh", "8g", 0, 0.5, 0.1218], ["Ge", "2b", 0, 0, 0.5]], "relaxed_in": "r²SCAN", "starting_structure": "a calculated one from the Alexandria database"}, "values": {"is_altermagnet": false, "largest_spin_moment_within_a_sphere_μB": 2.93}, "ground_state": {"method": "r²SCAN", "program": "dft", "energy_above_hull_meV_per_atom": 7, "magnetic_order": "antiferromagnetic"}, "notes_on_the_results": {"notes": ["In the calculated order, spins are opposed in all of the Cr2–Cr2 pairs at 2.77 Å and in none of the Cr1–Cr2 pairs at 3.57 Å. An element's sites are numbered as they come in the structure. The real crystal's pattern can be another.", "It isn't an altermagnet, since a translation takes one spin's atoms to the other's, which makes the two spins' bands the same at every k-point. None of the orders that were searched is one."]}}